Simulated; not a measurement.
{"step": "CH4* → CH3* + H*", "face": "W(110)", "about": "Part of a network of reactions for the thermal atomic layer deposition of W on itself. The slab was cut from the crystal at rev-vdW-DF2's lattice (a = 3.172 Å), and is 6.7 Å thick, with its lowest 50% of atoms held. In rev-vdW-DF2's tests of this slab with Cl, CO and an adatom, a finer k-mesh than the energies' moved an energy of adsorption by up to 0.04 eV (2.1%), a wider cell (where the site was the same) by 0.010 eV (0.5%), and more held layers by 0.02 eV (0.8%), where the percentages are of those energies' mean size.", "method": "Plane-wave PAW DFT in our DFT code. rev-vdW-DF2 made the structures and vibrations, from starts that learned potentials proposed, and r²SCAN+rVV10, optB88-vdW and RPBE are single points on those structures. optB88-vdW is close kin to rev-vdW-DF2, so their agreement shows little, and RPBE has no dispersion, so it binds large fragments too weakly. A star marks what is adsorbed. Each fragment is alone in its cell on a clean face, where a film that grows is crowded and rough. Energies are electronic, with no zero-point energy unless they say so. The slab is W64, with its lowest 32 atoms held, in a cell of 1.14 nm² by 25 Å, with a dipole correction. Its k-mesh is 3×3 for structures and 3×3 for energies, which are extrapolated from a Gaussian smearing of 0.2 eV. Each energy had a search for lower electronic states. rev-vdW-DF2's also tested for a magnet, and the other methods have spin only where it found one. Wavenumbers are with the slab held still, so by the reduced mass the stretch of a bond to one of its atoms is too low, by up to about half where that atom is much the lighter. Reactants and products are each at their lowest found, and apart, from runs that aren't among those timed here. Free molecules and solids were relaxed in rev-vdW-DF2 too, in cells and meshes of their own, and each method has one cutoff for them and the slab. Atoms count as bonded within 1.22 times the sum of their covalent radii plus 0.1 Å, and hollows of different stacking aren't told apart.", "search": "The learned potential PET-MAD began 18 scans and 40 guesses with the bonds half made, and refined the lowest, which it also tried at 24 other places. Another learned potential climbed from 32 copies of the lowest tops. DFT tried 3 of the lowest paths, and a lower one may exist. Moves between sites and conformers are taken to be faster than the step. One calculator jumped between all these structures, which is the likely cause of any warning on its trajectory's energy.", "known_errors": ["Against 15 barriers of small molecules on Ru, Rh, Ir and NiAl, derived from measurements (three are those of functionals that match molecular beams, one of them RPBE), the mean absolute error was 0.41 eV (46% of the mean size) in rev-vdW-DF2, 0.50 (55%) in r²SCAN+rVV10, 0.35 (39%) in optB88-vdW and 0.16 (18%) in RPBE. On average rev-vdW-DF2 put the 7 from the gas 0.56 eV (77%) too low, the 5 splittings on the surface 0.29 eV (31%) too low and the 3 recombinations 0.28 eV (22%) too high. In rev-vdW-DF2, 29 differences between them of over 0.2 eV (0.87 on average) were 58% off, and 86% had the right sign. So rev-vdW-DF2 missed our pass mark (0.2 eV and 25%, with differences under 50% off and 85% right in sign). RPBE met it. Trends between faces are barely tested. No measured case had a halogen, a precursor or a large ligand, or was on Mo or a silicide.", "A random 162 steps were searched again on PET-MAD alone, about three times as hard and from another seed. In rev-vdW-DF2 its top was over 0.1 eV lower (about 14% of a typical barrier) in 24, and that much higher in 11. Only 10 of the lower ones were converged saddles that lead to the products, and those were at most 0.5 eV lower.", "As a test of the program alone, VASP made r²SCAN+rVV10 single points on the same structures for 1099 steps of smaller fragments without spin. Its barriers differed from our DFT code's by a mean 0.004 eV (0.6% of their mean size), and by at most 0.03."], "outcome": "The top is a saddle that was converged on DFT's forces, with a negative curvature along its mode. DFT relaxations from its two sides gave the structures before and after it. Those could stop at 0.05 eV/Å, so either may be a shelf and no true minimum.", "top_above_the_reactants_eV": {"rev-vdW-DF2": 0.69, "r²SCAN+rVV10": 0.67, "optB88-vdW": 0.78, "RPBE": 0.98, "range": "0.31 eV, 40% of their mean size (0.11 eV without RPBE)"}, "top_above_the_free_molecule_eV": {"rev-vdW-DF2": 0.58, "r²SCAN+rVV10": 0.52, "optB88-vdW": 0.63, "RPBE": 1.05, "range": "0.53 eV, 76% of their mean size (0.11 eV without RPBE)", "signs": "agree"}, "reaction_energy_eV": {"rev-vdW-DF2": -0.86, "r²SCAN+rVV10": -1.15, "optB88-vdW": -0.69, "RPBE": -0.42, "range": "0.73 eV, 94% of their mean size (0.46 eV without RPBE)", "signs": "agree"}, "rates": {"about": "By transition-state theory, at kT/h over the highest in free energy of the top and the two sides, with no tunnelling, diffusion or count of equivalent paths. Where two fragments meet, a constant is per site, and is to be multiplied by both coverages. The adsorbate's atoms vibrate harmonically on a rigid slab, with imaginary modes and those under 50 cm⁻¹ raised to that, which understates the entropy of what is loosely bound.", "°C": [200, 300, 400], "forward": {"rev-vdW-DF2_zero_point_change_to_the_top_eV": -0.13, "rev-vdW-DF2_prefactor_over_the_top_at_300_°C_per_s": "4.9e+10", "log10_rate_constant_per_s": {"rev-vdW-DF2": [4.7, 5.8, 6.5], "r²SCAN+rVV10": [5.0, 6.0, 6.7], "optB88-vdW": [3.8, 5.0, 5.8], "RPBE": [1.7, 3.3, 4.4], "range": [3.3, 2.7, 2.3], "range_without_RPBE": [1.2, 1.0, 0.9]}}, "backward": {"rev-vdW-DF2_zero_point_change_to_the_top_eV": 0.01, "rev-vdW-DF2_prefactor_over_the_top_at_300_°C_per_s": "2.2e+14", "log10_rate_constant_per_s": {"rev-vdW-DF2": [-2.5, 0.6, 2.7], "r²SCAN+rVV10": [-5.2, -1.7, 0.7], "optB88-vdW": [-1.5, 1.3, 3.3], "RPBE": [-0.8, 2.0, 3.9], "range": [4.4, 3.7, 3.2], "range_without_RPBE": [3.7, 3.0, 2.6]}}, "from_the_gas": {"about": "Of an ideal gas that is trapped at every collision, and then either leaves or takes this step, on 15 sites a nm².", "collisions_per_site_and_s_at_10_Pa": [20000.0, 18000.0, 17000.0], "log10_chance_per_collision": {"rev-vdW-DF2": [-6.6, -5.6, -4.8], "r²SCAN+rVV10": [-5.9, -5.0, -4.4], "optB88-vdW": [-7.1, -6.0, -5.2], "RPBE": [-11.6, -9.7, -8.4], "range": [5.7, 4.7, 4.0], "range_without_RPBE": [1.2, 1.0, 0.8]}}}, "in_rev-vdW-DF2": {"apart": {"CH4*": "no bond to the slab", "CH3*": "C to 3 W", "H*": "H to 3 W"}, "along_the_path": {"before": {"eV_against_the_top_on_the_structures_mesh": -0.69, "parting_C1–H4_Å": 1.11, "bonded": "no bond to the slab"}, "top": {"eV_against_the_top_on_the_structures_mesh": 0.0, "parting_C1–H4_Å": 1.5, "bonded": "C to 1 W; H to 1 W"}, "after": {"eV_against_the_top_on_the_structures_mesh": -1.54, "parting_C1–H4_Å": 2.81, "bonded": "C to 3 W; H to 3 W"}}, "at_the_top": {"bonds_to_the_slab_Å": {"C1–W(s)": [2.4], "H4–W(s)": [1.83]}, "own_bonds_Å": {"C1–H2": 1.1, "C1–H3": 1.1, "C1–H5": 1.1}, "bader_charge_e": -0.34, "bader_charges_e": {"C1": -0.28, "H2": 0.02, "H3": 0.03, "H4": -0.14, "H5": 0.03}, "work_function_eV": {"clean": 5.02, "with_it": 4.78}, "d_band_centre_of_the_bonded_atoms_when_clean_eV": 0.0, "largest_move_of_a_slab_atom_Å": 0.14, "wavenumbers_cm-1": "1085i 41 99 136 315 363 726 838 1156 1375 1392 1670 2926 3009 3043", "structure_Å": "C1 0.00 0.00 2.53; H2 -0.97 0.22 3.00; H3 0.19 -1.08 2.61; H4 -0.10 1.08 1.50; H5 0.80 0.54 3.05; W(s) 0.08 -0.13 0.14"}}, "notes": ["No barrier was sought between the gas and its adsorbed state."], "run_times": ["a search for a fragment's poses with the learned potential PET-MAD (69 atoms): 80 s on 16 vCPUs (AMD EPYC).", "a search for a step's saddles with the learned potential PET-MAD (69 atoms): 890 s on 16 vCPUs (Intel Xeon).", "rev-vdW-DF2 search for a saddle and its ends in our DFT code, with the learned potential PET-MAD choosing the steps, 2 runs (69 atoms): 1,145 to 1,238 s each on 16 vCPUs (AMD EPYC).", "rev-vdW-DF2 relaxation of a slab in our DFT code (64 atoms): 78 s on 16 vCPUs (Intel Xeon).", "rev-vdW-DF2 single point on a slab in our DFT code, with a search for lower electronic states, 3 runs (64 to 69 atoms): 122 to 322 s each on 16 vCPUs (AMD EPYC, Intel Xeon).", "r²SCAN+rVV10 single point on a slab in our DFT code, with a search for lower electronic states, 2 runs (64 to 69 atoms): 151 to 249 s each on 16 vCPUs (AMD EPYC, Intel Xeon).", "optB88-vdW single point on a slab in our DFT code, with a search for lower electronic states, 2 runs (64 to 69 atoms): 45 s each on 16 vCPUs (AMD EPYC).", "RPBE single point on a slab in our DFT code, with a search for lower electronic states, 2 runs (64 to 69 atoms): 29 to 141 s each on 16 vCPUs (AMD EPYC, Intel Xeon).", "searches for saddles and their ends with a learned potential, and not DFT (69 atoms): 21 s on one shared H100.", "rev-vdW-DF2 force constants of an adsorbate by finite differences in our DFT code (69 atoms): 1,210 s on 16 vCPUs (AMD EPYC)."]}